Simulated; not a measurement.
{"formula": "V2MoIn", "space_group": "P4/mmm", "property": "orbital make-up of the electronic states", "method": {"name": "r²SCAN, with Löwdin's projections of the states", "program": "our DFT code", "known_error": "In our tests on 61 crystals, our DFT code and VASP agreed within 0.05 eV on a centre and 1 point on a share nine times in ten, but another choice of orbitals often changes a share by 10 to 60% of itself, and typically moves a centre by 0.1 eV, or by 0.3 for an early metal's d and 0.7 for a metal's p."}, "notes": ["Our DFT code projects the states on free atoms' orbitals, made orthogonal by Löwdin's method, and our own script averages over energy, so counts and shares are approximate.", "A shell's centre is the mean energy of the middle 80% of its filled states, over all its element's atoms, and its marks are the means around their 10% and 90% points. Its count includes its share of the bonds, so a formally empty shell has one too.", "Energies are from the Fermi level, and states are counted down to −17 eV. A shell may have gaps between its marks, so its centre is a mean and needn't be a level. Weight in a distant band can pull a mark far out, and the centre too.", "Densities of states are of both spins, and are converged to about 5%, except beside narrow peaks and in dips. Those at the Fermi level are averaged over about 0.1 eV, so beside a steep edge they take in its tail.", "The rest of the states lies in shells that aren't named, such as most elements' outer s, or in no orbital, as between the atoms. Most metals' empty p shells aren't projected on, so their neighbours' counts and shares take in part of that weight.", "These states are calculated without spin–orbit coupling, which would split In 5p.", "The remaining notes are on the crystal's structure and ground state.", "r²SCAN can give a metal moments that are too large, or that the real one lacks, and can choose the wrong order."], "structure": {"cell": {"a": 3.226, "c": 6.145}, "sites": [["V", "2g", 0, 0, 0.2144], ["Mo", "1c", 0.5, 0.5, 0], ["In", "1d", 0.5, 0.5, 0.5]], "relaxed_in": "r²SCAN", "starting_structure": "a calculated one from the Alexandria database"}, "values": {"filled_shells": {"V 3d": {"electrons_per_atom": 3.9, "centre_eV": -1.77, "lower_mark_eV": -3.7, "upper_mark_eV": -0.4}, "Mo 4d": {"electrons_per_atom": 5.4, "centre_eV": -2.47, "lower_mark_eV": -3.9, "upper_mark_eV": -1.1}, "In 5s": {"electrons_per_atom": 1.1, "centre_eV": -6.48, "lower_mark_eV": -8.8, "upper_mark_eV": -3.2}, "In 5p": {"electrons_per_atom": 2.5, "centre_eV": -3.15, "lower_mark_eV": -6.8, "upper_mark_eV": -1.0}}, "states_at_the_fermi_level_per_eV_per_atom": 0.35, "mean_states_per_eV_per_atom_in_ranges_from_the_fermi_level": {"−1.5 to 0 eV": 0.87, "−0.3 to 0 eV": 0.61, "0 to 0.3 eV": 0.54, "0 to 1.5 eV": 0.93}, "shares_at_the_fermi_level_percent": {"V 3d": 79, "Mo 4d": 13, "In 5p": 2, "the rest": 6}, "states_at_the_fermi_level_per_eV_per_atom_of_its_element": {"V 3d": 0.55, "Mo 4d": 0.18, "In 5s": 0.004, "In 5p": 0.031}}, "ground_state": {"method": "r²SCAN", "program": "our DFT code", "energy_above_hull_meV_per_atom": 67, "magnetic_order": "antiferromagnetic"}, "notes_on_the_results": {"notes": ["Within 1.5 eV of the Fermi level the density of states, per eV and atom and averaged over about 0.1 eV, is highest (1.44) at the upper end of that range. Within 1.5 eV of the Fermi level it is lowest (0.33) at −0.05 eV."]}, "run_times": {"this_property": ["Our DFT code, r²SCAN single point with density of states (8 atoms, 363 k-points, 2,400-point k-mesh for the density of states, spin-polarised): 26 s on 16 vCPUs (Intel Xeon)."]}}